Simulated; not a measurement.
{"material": "amorphous SiO₂/largely crystalline HfO₂ with an oxide layer of 50% Ba and 50% Dy", "family": "dipole layers between amorphous silica and largely crystalline hafnia", "design": {"dopant": "Dy", "codopant": "Ba", "share": 50}, "added_cations_1e14_per_cm2": {"Ba": 3.63, "Dy": 3.63}, "method": "Learned potentials made this structure. NEP89 quenched the two films, and PET-MAD relaxed them, and then, with every mass set to 25 u, melted the middle of the stack at 5000 K, held it at 3200 K for 4.5 ps, cooled it to 1400 K in 9 ps and then to 100 K, and relaxed it. r²SCAN in our DFT code at 500 eV (PAW, Γ point, dipole correction) then relaxed it for up to 12 steps, towards 0.12 eV/Å. Atoms tagged 0 stayed where the potentials put them, and those tagged 2 moved as one body. The undoped stacks' and crystalline oxides' values were calculated beforehand in our DFT code, with the same PAW files. A threshold shift is the vacuum step of a blank, which is the same stack with a layer of HfO₂, less this stack's. The learned potential is poor for open 4f shells, so it melted Y in place of Dy, and only the DFT relaxation tells the two apart. There Dy is trivalent, with its 4f electrons held in the core, so their levels are left out of the gap.", "check_against_measurements": "This method missed its check: for six elements, differences between mean shifts were 0.32 V off, where 0.25 was allowed and predicting no change gives 0.44. That supports a large change's direction, and not its size. The other quantities are unchecked. No measured shift was compared for Ba. Measured with Dy alone, in other stacks: about −0.25 V from a 1 nm cap, of which an unknown share reached the interface (Van Elshocht et al., Journal of Vacuum Science and Technology B 27, 209, 2009).", "limits": "There is no silicon channel, gate metal or fixed charge, and the layer was put at the interface by hand. The potentials have no explicit long-range electrostatics. PET-MAD's energies favour large dipoles more than r²SCAN's do, so it probably exaggerates differences between layers. The slab's free faces can set its gap. The melt's height is fixed by an assumed volume for each oxide, which the added thickness mostly repeats.", "note": "This is one small glass. Its step scatters from glass to glass by 0.6 to 1.2 V, depending on the layer, so only the mean of many is a prediction. A state's shares are as our DFT code divides it among the atoms, and another division would give other shares.", "caution": "Some of these results are doubtful; see the notes after them.", "zero_of_the_shifts": "The blank only adds HfO₂ to HfO₂, which should shift nothing, yet its vacuum step lies 0.26 ± 0.05 V from that of the stack with no layer, for an unknown cause. So the zero of these shifts is unsure by about that much, and those from the blank were mostly more negative than the measured ones.", "threshold_shift_of_all_cells_V": {"mean": -0.98, "standard_error": 0.08, "cells": 128, "mean_from_the_stack_with_no_layer": -0.715}, "r2SCAN": {"vacuum_step_hafnia_less_silica_eV": -1.32, "slab_gap_eV": 3.47, "highest_filled_state_shares": {"O": 0.95, "Si": 0.04, "Hf": 0.0, "Ba": 0.01, "Dy": 0.0}, "lowest_empty_state_shares": {"O": 0.42, "Si": 0.0, "Hf": 0.58, "Ba": 0.0, "Dy": 0.0}, "threshold_shift_V": 0.344, "largest_force_left_eV_per_angstrom": 0.107, "dopants": {"Ba": {"effective_coordination_number": 5.65, "oxygen_bond_angstrom": 2.731, "share_of_its_oxygens_on_Si": 0.54, "share_of_its_oxygens_on_Hf": 0.46}, "Dy": {"effective_coordination_number": 5.19, "oxygen_bond_angstrom": 2.247, "share_of_its_oxygens_on_Si": 0.26, "share_of_its_oxygens_on_Hf": 0.74}}, "Si_O_Si_bridges": 44, "oxygens_on_one_Si": 9, "O_O_bonds": 0}, "structure_from_the_learned_potentials": {"cell_angstrom": [10.5, 10.5, 30.0], "elements": "O O O O O O Si O Si Si Si O O O O O Si Si Si O O O O O O Si Si Si O O O Si O O O O Si O O O O Si O O O O Si Si O O Si Si O O Si O O O O O Si Si Si Si O O O Si O O O Si O O Hf O O Hf O Hf O O O Hf O Hf O O O O Hf O Hf Hf Hf Hf O O O O O O Hf O O O Hf O Hf O O O O Hf O O Hf Hf O O O Hf O O Hf O Hf O O O Hf Hf O O O Hf Hf O O O O Hf O O O Ba Dy Dy O O O O Ba O Dy O O O O Dy Ba Ba", "tags": "101110011011010001010010011000100001011110010000100011110011111001010101211122122221221112212111211211222111121122221212211221122111221221112221111111111111111111", "positions_angstrom": [[7.731, 2.743, 9.983], [5.072, 6.774, 6.734], [6.043, 5.845, 9.848], [9.396, 0.351, 12.12], [10.017, 8.273, 12.12], [7.881, 7.636, 6.397], [1.552, 8.604, 6.739], [5.98, 8.156, 11.176], [4.61, 5.15, 9.852], [4.148, 9.952, 6.572], [6.268, 4.317, 17.535], [3.661, 5.838, 10.993], [2.979, 3.093, 6.641], [3.76, 10.418, 13.04], [3.766, 5.393, 8.464], [9.77, 1.144, 8.829], [4.413, 2.364, 6.873], [6.327, 8.528, 12.752], [8.202, 1.289, 9.233], [4.997, 3.643, 10.353], [1.189, 4.68, 8.223], [5.832, 3.13, 6.565], [3.422, 0.324, 10.573], [2.469, 7.542, 7.604], [9.342, 5.638, 5.676], [0.141, 4.888, 11.95], [2.907, 9.847, 11.853], [9.357, 4.074, 6.122], [6.7, 7.83, 8.589], [0.802, 9.751, 7.603], [10.158, 4.909, 10.363], [0.252, 5.694, 9.084], [4.373, 0.968, 6.025], [9.897, 6.681, 8.084], [2.63, 5.498, 6.141], [9.835, 3.215, 15.428], [3.447, 0.871, 9.026], [6.934, 10.006, 12.87], [0.425, 9.749, 10.089], [6.78, 4.268, 12.174], [9.48, 5.756, 12.744], [7.42, 2.819, 6.845], [1.883, 1.278, 8.843], [1.476, 5.851, 12.198], [0.444, 3.66, 6.035], [4.423, 2.023, 8.461], [1.805, 4.212, 6.766], [0.62, 0.262, 8.842], [7.025, 5.722, 17.92], [3.784, 10.035, 8.164], [9.432, 7.019, 6.544], [6.34, 7.835, 7.011], [2.75, 8.254, 11.493], [8.273, 7.049, 10.627], [6.762, 7.263, 10.078], [1.325, 6.743, 9.806], [8.34, 2.939, 5.436], [7.462, 1.465, 7.778], [7.602, 7.489, 13.128], [6.18, 1.694, 11.706], [6.53, 3.17, 11.065], [8.846, 7.133, 12.148], [2.281, 6.74, 11.097], [3.541, 6.37, 7.189], [8.438, 3.956, 7.521], [7.745, 0.224, 10.356], [2.795, 9.296, 5.867], [7.602, 0.747, 12.039], [5.598, 9.187, 6.447], [6.732, 4.013, 16.006], [0.24, 7.899, 6.0], [10.462, 9.754, 11.636], [7.747, 3.054, 22.545], [4.946, 7.055, 16.176], [1.26, 7.269, 18.734], [6.581, 5.055, 20.541], [7.746, 10.056, 22.546], [3.908, 1.301, 23.042], [9.772, 0.375, 15.704], [1.242, 6.55, 24.138], [7.79, 1.303, 24.503], [10.274, 6.552, 22.744], [10.274, 3.052, 22.746], [5.815, 3.151, 20.557], [2.537, 4.8, 24.514], [1.243, 3.05, 24.138], [7.311, 10.217, 18.924], [1.856, 1.885, 14.94], [9.403, 1.224, 20.922], [7.79, 4.802, 24.501], [6.497, 3.049, 24.132], [1.235, 8.749, 20.051], [9.16, 4.801, 23.03], [2.858, 3.607, 19.248], [3.433, 6.061, 16.982], [5.706, 0.998, 18.114], [0.096, 1.3, 24.558], [7.767, 8.358, 16.708], [6.691, 7.721, 19.65], [5.35, 1.299, 24.563], [4.337, 2.258, 19.437], [2.169, 5.486, 18.725], [1.243, 10.049, 24.138], [0.096, 4.801, 24.56], [2.496, 6.554, 22.556], [4.666, 1.578, 16.471], [10.006, 3.036, 20.229], [9.419, 4.773, 20.94], [3.288, 2.937, 15.754], [10.273, 10.05, 22.747], [9.935, 6.792, 18.422], [5.056, 9.621, 17.71], [5.021, 10.05, 22.751], [6.497, 6.549, 24.131], [2.537, 1.304, 24.515], [5.35, 8.299, 24.563], [6.052, 7.872, 17.638], [9.16, 1.301, 23.03], [10.066, 0.016, 18.399], [2.495, 3.055, 22.555], [7.748, 6.554, 22.545], [5.145, 6.523, 20.457], [7.16, 1.003, 16.646], [2.538, 8.302, 24.512], [3.909, 8.3, 23.041], [1.398, 2.727, 20.147], [8.541, 10.137, 17.064], [5.35, 4.8, 24.563], [7.789, 8.302, 24.5], [8.012, 1.781, 13.333], [10.196, 9.927, 20.268], [6.629, 9.631, 20.742], [0.096, 8.299, 24.56], [5.021, 3.05, 22.751], [2.964, 4.927, 15.446], [6.497, 10.049, 24.132], [9.161, 8.3, 23.03], [4.379, 6.909, 18.719], [4.874, 8.441, 21.071], [8.86, 8.572, 20.839], [5.021, 6.549, 22.749], [3.908, 4.8, 23.042], [2.495, 10.056, 22.556], [4.124, 4.611, 20.801], [2.219, 2.882, 17.514], [9.152, 5.451, 16.091], [6.486, 2.178, 14.826], [8.376, 6.338, 19.888], [1.353, 10.281, 12.343], [4.609, 4.392, 17.612], [4.586, 3.023, 14.175], [0.458, 3.416, 12.455], [3.152, 2.476, 12.249], [5.149, 8.163, 13.721], [0.248, 2.035, 16.94], [6.613, 3.08, 18.609], [6.098, 1.089, 20.704], [9.651, 3.258, 18.369], [2.072, 7.604, 16.983], [10.182, 1.809, 13.849], [5.266, 5.588, 13.74], [3.607, 9.496, 15.374]]}, "structure_after_r2SCAN": {"cell_angstrom": [10.5, 10.5, 30.0], "elements": "O O O O O O Si O Si Si Si O O O O O Si Si Si O O O O O O Si Si Si O O O Si O O O O Si O O O O Si O O O O Si Si O O Si Si O O Si O O O O O Si Si Si Si O O O Si O O O Si O O Hf O O Hf O Hf O O O Hf O Hf O O O O Hf O Hf Hf Hf Hf O O O O O O Hf O O O Hf O Hf O O O O Hf O O Hf Hf O O O Hf O O Hf O Hf O O O Hf Hf O O O Hf Hf O O O O Hf O O O Ba Dy Dy O O O O Ba O Dy O O O O Dy Ba Ba", "tags": "101110011011010001010010011000100001011110010000100011110011111001010101211122122221221112212111211211222111121122221212211221122111221221112221111111111111111111", "positions_angstrom": [[7.756, 2.74, 9.973], [5.072, 6.774, 6.734], [6.036, 5.868, 9.866], [9.401, 0.278, 12.096], [10.071, 8.221, 12.102], [7.881, 7.636, 6.397], [1.552, 8.604, 6.739], [6.021, 8.207, 11.154], [4.616, 5.154, 9.852], [4.148, 9.952, 6.572], [6.388, 4.307, 17.449], [3.653, 5.817, 10.992], [2.979, 3.093, 6.641], [3.782, 10.422, 13.019], [3.766, 5.393, 8.464], [9.77, 1.144, 8.829], [4.413, 2.364, 6.873], [6.349, 8.553, 12.737], [8.202, 1.289, 9.233], [5.029, 3.647, 10.336], [1.189, 4.68, 8.223], [5.832, 3.13, 6.565], [3.426, 0.318, 10.564], [2.469, 7.542, 7.604], [9.342, 5.638, 5.676], [0.154, 4.881, 11.938], [2.923, 9.841, 11.845], [9.357, 4.074, 6.122], [6.7, 7.83, 8.589], [0.802, 9.751, 7.603], [10.164, 4.904, 10.358], [0.252, 5.694, 9.084], [4.373, 0.968, 6.025], [9.897, 6.681, 8.084], [2.63, 5.498, 6.141], [9.909, 3.15, 15.348], [3.447, 0.871, 9.026], [6.94, 10.038, 12.884], [0.442, 9.735, 10.078], [6.841, 4.293, 12.127], [9.477, 5.732, 12.733], [7.42, 2.819, 6.845], [1.883, 1.278, 8.843], [1.464, 5.871, 12.198], [0.444, 3.66, 6.035], [4.423, 2.023, 8.461], [1.805, 4.212, 6.766], [0.62, 0.262, 8.842], [7.159, 5.706, 17.827], [3.784, 10.035, 8.164], [9.432, 7.019, 6.544], [6.34, 7.835, 7.011], [2.766, 8.248, 11.476], [8.291, 7.041, 10.611], [6.777, 7.275, 10.077], [1.331, 6.739, 9.797], [8.34, 2.939, 5.436], [7.462, 1.465, 7.778], [7.631, 7.517, 13.106], [6.205, 1.706, 11.698], [6.558, 3.176, 11.052], [8.864, 7.12, 12.131], [2.284, 6.736, 11.092], [3.541, 6.37, 7.189], [8.438, 3.956, 7.521], [7.736, 0.219, 10.342], [2.795, 9.296, 5.867], [7.631, 0.747, 12.016], [5.598, 9.187, 6.447], [6.845, 4.01, 15.917], [0.24, 7.899, 6.0], [10.49, 9.712, 11.624], [7.86, 3.029, 22.422], [5.074, 7.059, 16.098], [1.366, 7.246, 18.615], [6.716, 5.018, 20.424], [7.859, 10.03, 22.422], [4.021, 1.276, 22.919], [9.92, 0.328, 15.584], [1.356, 6.524, 24.014], [7.903, 1.278, 24.379], [10.388, 6.526, 22.62], [10.387, 3.026, 22.622], [5.937, 3.14, 20.456], [2.65, 4.775, 24.39], [1.356, 3.024, 24.014], [7.489, 10.152, 18.808], [1.976, 1.886, 14.87], [9.514, 1.194, 20.804], [7.903, 4.777, 24.377], [6.61, 3.024, 24.009], [1.345, 8.717, 19.936], [9.273, 4.776, 22.906], [2.969, 3.596, 19.16], [3.568, 6.066, 16.903], [5.876, 0.972, 18.057], [0.21, 1.275, 24.435], [7.891, 8.32, 16.591], [6.824, 7.696, 19.554], [5.464, 1.274, 24.44], [4.452, 2.259, 19.356], [2.298, 5.482, 18.622], [1.356, 10.024, 24.015], [0.209, 4.776, 24.436], [2.61, 6.528, 22.433], [4.799, 1.558, 16.419], [10.107, 3.012, 20.126], [9.547, 4.759, 20.827], [3.414, 2.914, 15.701], [10.386, 10.025, 22.623], [10.056, 6.751, 18.273], [5.183, 9.609, 17.675], [5.134, 10.025, 22.627], [6.61, 6.524, 24.008], [2.65, 1.278, 24.391], [5.463, 8.274, 24.44], [6.188, 7.869, 17.556], [9.273, 1.275, 22.907], [10.207, -0.013, 18.275], [2.608, 3.03, 22.431], [7.861, 6.529, 22.422], [5.279, 6.496, 20.359], [7.304, 0.974, 16.565], [2.651, 8.277, 24.388], [4.022, 8.275, 22.917], [1.501, 2.734, 20.057], [8.682, 10.093, 16.939], [5.463, 4.775, 24.44], [7.902, 8.276, 24.376], [8.1, 1.813, 13.248], [10.316, 9.901, 20.149], [6.766, 9.585, 20.616], [0.209, 8.274, 24.436], [5.134, 3.025, 22.627], [3.101, 4.908, 15.385], [6.61, 10.024, 24.009], [9.274, 8.275, 22.906], [4.527, 6.886, 18.623], [5.002, 8.412, 20.961], [8.99, 8.537, 20.715], [5.134, 6.524, 22.625], [4.021, 4.774, 22.918], [2.608, 10.031, 22.432], [4.247, 4.603, 20.695], [2.324, 2.857, 17.439], [9.238, 5.424, 15.968], [6.6, 2.16, 14.776], [8.504, 6.305, 19.745], [1.367, 10.261, 12.338], [4.733, 4.385, 17.53], [4.703, 3.002, 14.122], [0.506, 3.413, 12.422], [3.212, 2.48, 12.242], [5.156, 8.163, 13.672], [0.358, 2.006, 16.853], [6.736, 3.065, 18.504], [6.233, 1.044, 20.503], [9.76, 3.237, 18.272], [2.198, 7.605, 16.888], [10.276, 1.755, 13.774], [5.381, 5.584, 13.749], [3.676, 9.529, 15.371]]}, "notes_on_the_results": {"known_limit": "Where our DFT code holds a lanthanide's 4f shell in the core, it uses pslibrary's PAW files with an added f projector. That projector was set by agreement with VASP, so a repeat in VASP isn't wholly independent. "}, "run_times": ["melt and quench of 2 cells with the learned potential PET-MAD, 64 runs (162 atoms): 2,044 to 5,319 s each on 4 vCPUs (AMD EPYC, Intel Xeon).", "r²SCAN relaxation in our DFT code, 128 runs (162 atoms): 120 to 1,355 s each on 16 vCPUs (AMD EPYC, Intel Xeon).", "HSE06 single point in our DFT code, 4 runs (162 atoms): 487 to 841 s each on 16 vCPUs (AMD EPYC)."]}